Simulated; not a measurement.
{"formula": "Cs3SrZn2F9", "space_group": "P-3m1", "property": "Bader charges", "method": {"name": "r²SCAN, with Bader's analysis of the density", "program": "our DFT code", "known_error": "In our tests on over 100 crystals, our DFT code's and VASP's mean charges of an element differed by 0.01 e in the median, and by about 0.3 e at most, in perchlorates, where our DFT code's match a calculation with all the electrons."}, "notes": ["A Bader charge is not an oxidation state: in a salt it's usually smaller, and in an alloy it also counts how the atoms share the space.", "Our own script averages the atoms' charges, and gives any maximum of the density on a bond between two like atoms of a non-metal or metalloid to those atoms.", "The remaining notes are on the crystal's structure and ground state.", "The gap of a halide in r²SCAN is typically 25 to 35% too narrow, by our tests."], "structure": {"cell": {"a": 6.179, "c": 7.611}, "sites": [["Cs", "1a", 0, 0, 0], ["Cs", "2d", "1/3", "2/3", 0.3257], ["Sr", "1b", 0, 0, 0.5], ["Zn", "2d", "1/3", "2/3", 0.8467], ["F", "3e", 0.5, 0, 0], ["F", "6i", 0.1802, 0.8198, 0.6878]], "relaxed_in": "r²SCAN", "starting_structure": "a calculated one from the Alexandria database"}, "values": {"mean_charges_e": {"Cs": 0.91, "Sr": 1.7, "Zn": 1.51, "F": -0.83}, "mean_basin_volumes_Å3": {"Cs": 30.1, "Sr": 16.1, "Zn": 8.9, "F": 14.1}}, "ground_state": {"method": "r²SCAN", "program": "our DFT code", "energy_above_hull_meV_per_atom": 29, "magnetic_order": "none"}, "run_times": {"this_property": ["Our DFT code, r²SCAN single point with Bader charges (15 atoms, 144 k-points): 20 s on 4 vCPUs (Intel Xeon)."]}}